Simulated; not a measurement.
{"formula": "SrLu2Se4", "space_group": "Pnma", "property": "refractive index and optical absorption", "method": {"name": "r²SCAN+rVV10 by independent particles, moved to HSE06's gap, without excitons, local fields, phonons or spin–orbit coupling", "program": "dft", "known_error": "In our tests on 54 crystals with direct gaps over 1.2 eV, it missed the refractive index measured below the gap by 3% on average, while Abbe numbers were about a quarter too high, and absorption near the edge was often only half the measured."}, "notes": ["The onsets share the error of HSE06's gap. In our tests on 150 semiconductors to which it gave 1 to 4 eV, HSE06 missed the measured gap by 0.3 eV on average, and was up to about 1 eV too narrow in ionic ones.", "The remaining notes are on the crystal's structure and ground state.", "The gap in r²SCAN+rVV10 is typically 20 to 30% too narrow, by our tests."], "caution": "Some of these results are doubtful; see the notes after them.", "values": {"refractive_index_at_long_wavelengths": 2.51, "electronic_permittivity": 6.28, "refractive_index_at_589_nm": 2.67, "refractive_index_at_589_nm_by_polarisation": {"along a": 2.63, "along b": 2.7, "along c": 2.68}, "birefringence_at_long_wavelengths": 0.052, "birefringence_at_589_nm": 0.073, "abbe_number": null, "onset_of_direct_absorption_at_1_per_μm_eV": 3.06, "onset_above_band_gap_eV": 0.89, "onset_of_direct_absorption_at_10_per_μm_eV": 3.67, "direct_absorption_at_589_nm_per_μm": 0, "efficiency_of_an_ideal_solar_cell_0.5_μm_thick_by_direct_absorption_percent": 4.4}, "structure": {"cell": {"a": 12.409, "b": 4.047, "c": 14.651}, "sites": [["Sr", "4c", 0.2394, 0.25, 0.1667], ["Lu", "4c", 0.0601, 0.25, 0.3894], ["Lu", "4c", 0.0832, 0.25, 0.9027], ["Se", "4c", 0.0912, 0.25, 0.5762], ["Se", "4c", 0.2957, 0.25, 0.8331], ["Se", "4c", 0.3724, 0.25, 0.5302], ["Se", "4c", 0.4718, 0.25, 0.2844]], "relaxed_in": "r²SCAN+rVV10", "starting_structure": "a calculated one from the Materials Project"}, "ground_state": {"method": "r²SCAN+rVV10", "program": "dft", "energy_above_hull_meV_per_atom": 0, "magnetic_order": "none"}, "notes_on_the_results": {"notes": ["Every transition is moved up by 0.45 eV, which makes the least direct gap 2.17 eV, as in HSE06. That is also its band gap.", "The transition across r²SCAN+rVV10's least direct gap, at Γ, is forbidden or nearly so: its Kane energy 2|p|²/m is under 0.01 eV. The first transition at that point whose mean Kane energy is 1 eV or more lies 1.41 eV higher.", "Direct absorption that is under 1 per μm, but can still matter in a thick piece, begins at the least direct gap of 2.17 eV.", "Some polarisation reaches 1 per μm at 2.85 eV, and at 3.16 eV all of them do, a spread of 0.31 eV. By axis, it is first reached at 3.09 eV along a, 3.16 eV along b and 2.85 eV along c.", "Up to 9 eV, the mean ε₂, smoothed by 0.1 eV, has peaks of 10 at 4.4 eV and 8.3 at 7.0 eV.", "The mean index rises by 0.1503 from 656 to 486 nm, for an Abbe number of 11.1, which doesn't count, since the crystal absorbs at or near those wavelengths.", "Sunlight (AM1.5G) offers 11.2 mA/cm² above the band gap of 2.17 eV, of which a film 500 nm thick on a mirror, with no reflection at its front, absorbs 2.6. With only the radiative loss of a perfect absorber with that gap, a film's efficiency would be 4.4%.", "Spin–orbit coupling, which is left out, narrows the band gap by 0.08 eV, and may move the onsets by as much. The absorption at 589 nm could then be much stronger."]}, "run_times": {"this_property": ["HSE06 single point with band energies (28 atoms, 12 k-points, bands at 2 k-points): 46 s on 32 vCPUs (AMD EPYC).", "r²SCAN+rVV10 single point with independent-particle optics (28 atoms, 24 k-points, 440 bands, k·p interpolation between the k-points): 5.7 min on 4 vCPUs (AMD EPYC).", "r²SCAN+rVV10 single point with independent-particle optics (28 atoms, 24 k-points, 1 k-point for the optics, 110 empty bands): 59 s on 16 vCPUs (AMD EPYC).", "Together these used 63 vCPU-minutes."]}}